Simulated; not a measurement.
{"formula": "Y3In4", "space_group": "R-3", "property": "plasma frequency and Fermi velocity", "method": {"name": "r²SCAN", "program": "The DFT code and BoltzTraP2 26.3.1", "known_error": "In our tests on 28 metals, its plasma frequencies missed the measured ones by 13% in the median and were mostly too high, most of all in the magnets Fe and FeSn, at 1.7 and 2.6 times the measured."}, "notes": ["BoltzTraP2 interpolated the bands from 2216 irreducible k-points. The sums over the Fermi surface are at 300 K, without spin–orbit coupling. The plasma frequency is Drude's, unscreened. All electrons are taken to have one mean free path λ, which isn't calculated. Correlations that make electrons heavier are left out."], "values": {"plasma_frequency_eV": 2.69, "rms_fermi_velocity_1e5_m_per_s": 3.29, "resistivity_times_mean_free_path_1e-16_ohm_m2": 23.9, "lowest_plasma_frequency_eV": 2.51, "highest_plasma_frequency_eV": 3.02, "resistivity_times_mean_free_path_along_best_axis_1e-16_ohm_m2": 19.2, "resistivity_times_mean_free_path_along_worst_axis_1e-16_ohm_m2": 27.1}, "structure": {"cell": {"a": 14.089, "c": 6.397}, "sites": [["Y", "18f", 0.0478, 0.215, 0.2294], ["In", "3a", 0, 0, 0], ["In", "3b", 0, 0, 0.5], ["In", "18f", 0.0564, 0.2651, 0.707]], "relaxed_in": "r²SCAN", "starting_structure": "a calculated one from the Alexandria database"}, "ground_state": {"method": "r²SCAN", "program": "dft", "energy_above_hull_meV_per_atom": 37, "magnetic_order": "none"}, "notes_on_the_results": {"notes": ["The plasma frequency is 2.51 eV in the ab plane and 3.02 along c, with a root mean square of 2.69. On their own k-mesh, these sums have 0.67 states per eV and atom at the Fermi level.", "The resistivity times λ is 27.1 × 10⁻¹⁶ Ω m² in the ab plane and 19.2 along c, with a harmonic mean of 23.9."]}, "run_times": {"this_property": ["r²SCAN single point with band energies, 10 runs (14 atoms, 135 k-points): from 11 s (bands at 46 k-points) to 64 s (bands at 1,108 k-points) on 16 vCPUs (AMD EPYC), summing to 5.7 min.", "BoltzTraP2, band interpolation and Boltzmann transport, 5 runs (14 atoms, 8 bands): from 3 s (46 irreducible k-points) to 25 s (2,216 irreducible k-points) on 4 vCPUs (AMD EPYC), summing to 38 s.", "Together these used 93 vCPU-minutes."]}}